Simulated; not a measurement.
{"formula": "Sc2CF2", "space_group": "P-3m1", "property": "band gap", "method": {"name": "HSE06, without phonons or spin–orbit coupling, but for the values that name the coupling", "program": "dft", "known_error": "In our tests on 150 semiconductors to which it gave 1 to 4 eV, HSE06 missed the measured gap by 0.3 eV on average, and was up to about 1 eV too narrow in ionic ones."}, "values": {"band_gap_eV": 1.85, "gap_type": "indirect", "valence_top_at": "Γ", "conduction_bottom_at": "M", "least_direct_gap_eV": 2.38, "least_direct_gap_at": "M", "band_gap_with_spin_orbit_eV": 1.85}, "structure": {"cell": {"a": 3.302, "c": 6.435}, "sites": [["Sc", "2d", "1/3", "2/3", 0.1954], ["C", "1a", 0, 0, 0], ["F", "2d", "1/3", "2/3", 0.6367]], "relaxed_in": "r²SCAN+rVV10", "starting_structure": "a calculated one from the Open Quantum Materials Database"}, "ground_state": {"method": "r²SCAN+rVV10", "program": "dft", "energy_above_hull_meV_per_atom": 0, "band_gap_eV": 1.24, "magnetic_order": "none"}, "notes_on_the_results": {"notes": ["Spin–orbit coupling doesn't change the gap in r²SCAN on this structure, and so is taken not to change HSE06's."]}, "run_times": {"this_property": ["HSE06 single point with band energies (5 atoms, 288 k-points, bands at 1 k-point): 14 s on 16 vCPUs (AMD EPYC).", "r²SCAN single point, 2 runs (5 atoms): 3 s (726 k-points) and 4 s (196 k-points) on 4 vCPUs (AMD EPYC).", "r²SCAN single point with band energies, 2 runs (5 atoms, 196 k-points): 3 s (bands at 132 k-points) and 4 s (bands at 22 k-points) on 4 vCPUs (AMD EPYC).", "r²SCAN+SOC single point with band energies (5 atoms, 196 k-points, with a search for the band edges over many further k-points): 6 s on 4 vCPUs (AMD EPYC).", "Together these used 5.1 vCPU-minutes.", "Of these, the runs added for a study of the band edges with spin–orbit coupling (methods run: r²SCAN, r²SCAN+SOC) used 80 vCPU-seconds.", "A calculation may also rest on runs that weren't added for it."]}}